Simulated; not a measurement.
{"formula": "MgZr5In3", "space_group": "P6_3/mcm", "property": "relaxed structure and formation energy", "method": {"name": "r²SCAN", "program": "dft", "known_error": "On alloys and other crystals with few anions or none in our tests, it missed measured formation enthalpies by 0.05 eV per atom and volumes by 1.5% on average. Its competing phases and elements may have used any of our builds. Put on one zero, their energies agreed within 0.13 meV per atom in nine of ten, but about one magnetic run in fifty ended in another state."}, "notes": ["A learned potential took the relaxation's first steps, and DFT finished it. No distortion of lower symmetry was looked for, except any that an order of spins or orbitals brings, so the crystal may be unstable against one.", "The hull is built from a list of measured and predicted phases of these elements, in the same method. Most of those were relaxed by a learned potential and then loosely by DFT, which in a few left the potential's cell as it was.", "In our tests the cohesive energies of 22 transition metals missed by 0.4 eV per atom on average, and a compound carries its elements' errors in proportion.", "The states at the Fermi level are averaged over about 0.1 eV.", "A label such as Zr1 counts that element's sites, in the structure's order.", "The formation energy is relative to hcp Mg, ω-Zr (lower in r²SCAN than its usual form) and tetragonal In.", "Our list of phases has no other structure of this formula, so none was compared."], "structure": {"cell": {"a": 8.754, "c": 6.017}, "sites": [["Mg", "2b", 0, 0, 0], ["Zr", "4d", "1/3", "2/3", 0], ["Zr", "6g", 0.3223, 0, 0.25], ["In", "6g", 0.6542, 0, 0.25]], "relaxed_in": "r²SCAN", "before_relaxation": {"source": "a calculated one from the Alexandria database", "space_group": "P6_3/mcm", "cell": {"a": 8.782, "c": 6.028}, "sites": [["Mg", "2b", 0, 0, 0], ["Zr", "4d", "1/3", "2/3", 0], ["Zr", "6g", 0.3228, 0, 0.25], ["In", "6g", 0.6544, 0, 0.25]]}}, "values": {"formation_energy_eV_per_atom": -0.333, "energy_above_hull_meV_per_atom": 8, "cohesive_energy_eV_per_atom": 4.48, "band_gap_eV": 0.0, "states_at_fermi_level_per_eV_per_atom": 0.74, "unenhanced_sommerfeld_coefficient_mJ_per_K2_per_mol_of_atoms": 1.75, "density_g_per_cm3": 6.86, "volume_Å3_per_atom": 22.18, "magnetic_order": "none", "dimensions_of_bonding": 3, "is_polar": false, "nearest_neighbours_Å": {"Zr–In": 2.91, "Mg–Mg": 3.01, "Zr–Zr": 3.01}, "neighbours": {"Mg": "2 Mg at 3.01 Å, 6 Zr at 3.20 Å and 6 In at 3.38 Å", "Zr1": "8 Zr (2 at 3.01 and 6 at 3.33 Å) and 6 In at 3.24 Å", "Zr2": "5 In (1 at 2.91, 2 at 2.93 and 2 at 3.02 Å), 2 Mg at 3.20 Å and 4 Zr at 3.33 Å", "In": "9 Zr at 2.91 to 3.24 Å and 2 Mg at 3.38 Å"}, "lowest_mixture_of_other_formulas": [{"formula": "Zr5In3", "space_group": "I4/mcm", "share_of_atoms": 0.667, "formation_energy_eV_per_atom": -0.375, "structure_is_by_analogy": true}, {"formula": "Mg2ZrIn", "space_group": "P4/mmm", "share_of_atoms": 0.222, "formation_energy_eV_per_atom": -0.262, "structure_is_from": "Alexandria"}, {"formula": "Zr3In", "space_group": "Pm-3m", "share_of_atoms": 0.111, "formation_energy_eV_per_atom": -0.298, "structure_is_from": "the Materials Project"}], "energy_above_that_mixture_meV_per_atom": 8}, "notes_on_the_results": {"notes": ["The relaxed crystal is itself among the listed phases, one from Alexandria.", "No lower state came from starting with parallel or opposed spins."]}, "run_times": {"relaxation_and_ground_state": ["The learned potential PET-MAD, first guess at the structure, which DFT may not use (18 atoms): 13 s on 4 vCPUs (AMD EPYC).", "r²SCAN single point, 14 runs: from 7 s (18 atoms, 96 k-points, light settings) to 2.3 min (36 atoms, 48 k-points, spin-polarised, light settings) on 4 vCPUs, summing to 11 min.", "r²SCAN single point, 2 runs (18 atoms, 96 k-points, spin-polarised, light settings): 8 to 10 s each on 16 vCPUs.", "r²SCAN relaxation (18 atoms, 175 k-points, 6 steps): 49 s on 4 vCPUs (AMD EPYC).", "r²SCAN single point with band energies (18 atoms, 175 k-points, bands at 78 k-points): 36 s on 4 vCPUs (AMD EPYC).", "Together these used 55 vCPU-minutes."]}}